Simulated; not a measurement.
{"formula": "K3Bi2PuSe6", "space_group": "C2/m", "property": "relaxed structure and formation energy", "method": {"name": "r²SCAN+rVV10", "program": "dft", "known_error": "On compounds of Pa to Cm in our tests, with or without rVV10, it missed over 50 measured formation enthalpies by 0.07 to 0.08 eV per atom and 147 volumes by 2.2% on average."}, "notes": ["A learned potential took the relaxation's first steps, and DFT finished it. No distortion of lower symmetry was looked for, except any that an order of spins or orbitals brings, so the crystal may be unstable against one.", "The values with spin–orbit coupling rest on a further run, with no atom moved and the spins started along c. All the others leave it out. With Pa to Cm we haven't tested the coupling's effect on the formation energy against measurement, and it can differ much between functionals and between programs.", "The hull is built from a list of measured and predicted phases of these elements, in the same method. Most of those were relaxed by a learned potential and then loosely by DFT, which in a few left the potential's cell as it was.", "In our tests the cohesive energies of Th to Cm missed by up to 1 eV per atom.", "Without spin–orbit coupling, which lowers free atoms of Tl, Pb, Bi and Po, the cohesive energy is too high.", "The density takes Pu's mass number as 244.", "A label such as K1 counts that element's sites, in the structure's order.", "The formation energy is relative to bcc K, rhombohedral Bi, distorted δ-Pu (not its usual form, antiferromagnetic in r²SCAN+rVV10, unlike the real metal) and trigonal Se.", "Our list of phases has no other structure of this formula, so none was compared.", "A partly filled 5f shell has several states in r²SCAN, and a calculation can end in one that is up to 0.1 eV per atom above the lowest, with another gap and another ranking of the magnetic orders.", "The moments on plutonium are the spins alone, without the orbital moment, which opposes the spin and is usually as large or larger. The real moments on plutonium, and their order, may be quite different, or they may vanish. With five 5f electrons plutonium's real moment is about 1 μB at most, and with six it is zero, so a larger spin here doesn't mean a larger real moment.", "Plutonium has no stable isotope, so this crystal is radioactive.", "Its two gaps alone don't show whether spin–orbit coupling has inverted the bands.", "With spin–orbit coupling a gap in r²SCAN+rVV10 is usually too narrow, unless the bands are inverted, so it needn't be nearer the real one than the gap without.", "r²SCAN+rVV10 can choose the wrong magnetic order, or give one to a crystal that really has none."], "caution": "Some of these results are doubtful; see the notes after them.", "values": {"formation_energy_eV_per_atom": -1.233, "energy_above_hull_meV_per_atom": 0, "cohesive_energy_eV_per_atom": 3.55, "band_gap_eV": 1.04, "gap_is_direct": true, "least_direct_gap_eV": 1.04, "density_g_per_cm3": 5.78, "volume_Å3_per_atom": 30.02, "magnetic_order": "ferromagnetic", "kind_of_order_is_decided_in_this_method": false, "net_moment_μB_per_formula_unit": 5.0, "formation_energy_with_spin_orbit_eV_per_atom": -1.172, "band_gap_with_spin_orbit_eV": 0.6, "dimensions_of_bonding": 3, "is_polar": false, "nearest_neighbours_Å": {"Pu–Se": 2.94, "Bi–Se": 2.96, "K–Se": 3.28}, "neighbours": {"K1": "6 Se at 3.28 Å [KSe₆ octahedron, angles 81 to 99°]", "K2": "6 Se (2 at 3.28 and 4 at 3.29 Å) [KSe₆ octahedron, angles 81 to 99°]", "Bi": "6 Se at 2.96 Å [BiSe₆ octahedron, angles 87 to 93°]", "Pu": "6 Se (4 at 2.94 and 2 at 2.96 Å) [PuSe₆ octahedron]", "Se1": "2 Bi at 2.96 Å, 1 Pu at 2.96 Å and 3 K (1 at 3.28 and 2 at 3.29 Å)", "Se2": "1 Pu at 2.94 Å, 2 Bi at 2.96 Å and 3 K (2 at 3.28 and 1 at 3.29 Å)"}, "lowest_mixture_of_other_formulas": [{"formula": "KBiSe2", "space_group": "R-3m", "share_of_atoms": 0.667, "formation_energy_eV_per_atom": -0.928}, {"formula": "KPuSe2", "space_group": "R-3m", "share_of_atoms": 0.333, "formation_energy_eV_per_atom": -1.837, "structure_is_from": "Alexandria"}], "energy_above_that_mixture_meV_per_atom": -2}, "structure": {"cell": {"a": 7.415, "b": 12.823, "c": 7.973, "beta": 108.12}, "sites": [["K", "2a", 0, 0, 0], ["K", "4g", 0, 0.3314, 0], ["Bi", "4h", 0, 0.1665, 0.5], ["Pu", "2d", 0, 0.5, 0.5], ["Se", "4i", 0.239, 0, 0.7158], ["Se", "8j", 0.2371, 0.3342, 0.7131]], "relaxed_in": "r²SCAN+rVV10", "before_relaxation": {"source": "a calculated one from the Alexandria database", "space_group": "C2/m", "cell": {"a": 7.493, "b": 12.981, "c": 8.092, "beta": 107.97}, "sites": [["K", "2a", 0, 0, 0], ["K", "4g", 0, 0.3308, 0], ["Bi", "4h", 0, 0.1663, 0.5], ["Pu", "2d", 0, 0.5, 0.5], ["Se", "4i", 0.2401, 0, 0.7107], ["Se", "8j", 0.2348, 0.3349, 0.7097]]}}, "notes_on_the_results": {"notes": ["Through its 6 Se, Bi shares edges with 3 Bi and 3 Pu. Through its 6 Se, Pu shares edges with 6 Bi. That count leaves out K.", "The magnetic order is undecided, since the states that were compared may fill their orbitals differently.", "The band gap is direct, at the zone-boundary point k = (0.5, 0.5, −0.5). Both edges of the gap belong to the majority spin. r²SCAN puts the filled 5f levels of plutonium too high and the empty ones too low, so the real gap may be much wider than r²SCAN's. Here k is in the reciprocal axes of the conventional cell."]}, "run_times": {"relaxation_and_ground_state": ["The learned potential PET-OMat, first guess at the structure, which DFT may not use (12 atoms): 9 s on 4 vCPUs (Intel Xeon).", "r²SCAN+rVV10 single point, 7 runs (12 atoms, spin-polarised): from 2.5 min to 3.8 min (both of those: 24 k-points, light settings) on 4 vCPUs (Intel Xeon), summing to 21 min.", "r²SCAN+rVV10 single point, 9 runs (spin-polarised): from 60 s (24 atoms, 12 k-points, light settings) to 9.8 min (24 atoms, 60 k-points) on 16 vCPUs, summing to 29 min.", "r²SCAN+rVV10 relaxation, 4 runs (spin-polarised): from 3.4 min (12 atoms, 3×3×3 k-mesh, 6 steps) to 11 min (24 atoms, 60 k-points, 4 steps) on 16 vCPUs (Intel Xeon), summing to 27 min.", "r²SCAN+rVV10 single point with band energies, 4 runs (12 atoms, spin-polarised): from 1.9 min (3×3×3 k-mesh, bands at 12 k-points) to 5.1 min (5×5×5 k-mesh, bands at 30 k-points) on 16 vCPUs (Intel Xeon), summing to 14 min.", "r²SCAN+rVV10+SOC single point with band energies, 2 runs (12 atoms, 3×3×3 k-mesh): 5.1 min (bands at 12 k-points) and 20 min (with a search for the band edges over many further k-points) on 16 vCPUs (Intel Xeon).", "Together these used 27 vCPU-hours."]}}